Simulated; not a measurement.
{"formula": "Ca3ZnO4", "space_group": "Pmn2_1", "property": "Seebeck coefficient against doping and temperature", "of": {"carriers": "electrons"}, "method": {"name": "Boltzmann equation at a constant relaxation time, on HSE06's bands with spin–orbit coupling, as our own script fitted them to its levels and r²SCAN's", "program": "The DFT code and BoltzTraP2 26.3.1", "known_error": "In our only tests with gaps over 1 eV in r²SCAN, on three oxides and TiCoSb, whose gaps reach 2.2 eV, it fell short of all 14 measured coefficients, typically by a third."}, "notes": ["BoltzTraP2 interpolated the bands from 134 k-points that symmetry leaves distinct, and misses further points near the edges by about 1 meV.", "Each mass is that of one parabolic band with as many electrons and the same conductivity or Seebeck coefficient.", "The values without an axis are for grains of all orientations side by side.", "While one sign of carrier conducts, the coefficient depends on how the relaxation time changes with energy, and not on its length. The second set of values has scattering in proportion to the density of states, which in doped crystals missed measurements by more, nearly always falling short, and sometimes had the wrong sign.", "The highest power factor is sought among the dopings of 10¹⁷ to 10²¹ per cm³ that give the coefficient the carriers' own sign, and leave the Fermi level within 0.5 eV of the gap.", "Doping only moves the Fermi level in the static crystal's bands, which is crude at 10²¹ per cm³. Phonon drag and polarons are left out, and whether the crystal can be so doped or so heated isn't calculated.", "The remaining notes are on the crystal's structure and ground state.", "The gap in r²SCAN is typically 20 to 30% too narrow, by our tests."], "caution": "Some of these results are doubtful; see the notes after them.", "values": {"net_doping_per_cm3": [1e+18, 1e+19, 1e+20, 1e+21], "seebeck_coefficient_microvolt_per_K": {"300 K": [-382, -193, -59, null], "600 K": [-472, -278, -109, null], "900 K": [-526, -330, -149, null]}, "seebeck_coefficient_with_scattering_by_density_of_states_microvolt_per_K": {"300 K": [-334, -152, -37, null], "600 K": [-424, -231, -75, null], "900 K": [-476, -281, -108, null]}, "seebeck_coefficient_by_axis_microvolt_per_K": {"a": {"300 K": [-382, -194, -59, null], "600 K": [-473, -278, -110, null], "900 K": [-527, -330, -150, null]}, "b": {"300 K": [-382, -194, -59, null], "600 K": [-473, -278, -110, null], "900 K": [-526, -330, -150, null]}, "c": {"300 K": [-382, -193, -58, null], "600 K": [-471, -276, -108, null], "900 K": [-524, -328, -148, null]}}, "conductivity_over_relaxation_time_1e18_per_ohm_m_s": {"300 K": [0.066, 0.66, 6.3, null], "600 K": [0.065, 0.64, 6.2, null], "900 K": [0.063, 0.63, 6.1, null]}, "conductivity_over_relaxation_time_by_axis_1e18_per_ohm_m_s": {"a": {"300 K": [0.073, 0.72, 6.9, null], "600 K": [0.071, 0.71, 6.9, null], "900 K": [0.069, 0.69, 6.7, null]}, "b": {"300 K": [0.069, 0.68, 6.6, null], "600 K": [0.067, 0.67, 6.5, null], "900 K": [0.066, 0.65, 6.4, null]}, "c": {"300 K": [0.057, 0.57, 5.4, null], "600 K": [0.055, 0.55, 5.3, null], "900 K": [0.054, 0.53, 5.2, null]}}, "fermi_level_above_the_conduction_band_bottom_eV": {"300 K": [-0.05, 0.02, 0.18, null], "600 K": [-0.15, -0.03, 0.17, null], "900 K": [-0.28, -0.1, 0.14, null]}, "conductivity_mass_in_electron_masses": {"300 K": [0.43, 0.43, 0.45, null], "600 K": [0.44, 0.44, 0.45, null], "900 K": [0.45, 0.45, 0.46, null]}, "seebeck_mass_in_electron_masses": {"300 K": [0.42, 0.42, 0.43, null], "600 K": [0.42, 0.43, 0.43, null], "900 K": [0.43, 0.43, 0.44, null]}, "highest_power_factor_over_relaxation_time_1e10_W_per_m_K2_s": {"300 K": 2.7, "600 K": 7.6, "900 K": 14}, "doping_at_that_power_factor_per_cm3": {"300 K": 3e+19, "600 K": 7e+19, "900 K": 1e+20}, "seebeck_coefficient_at_that_power_factor_microvolt_per_K": {"300 K": -128, "600 K": -130, "900 K": -134}, "gap_of_these_bands_eV": 3.97}, "structure": {"cell": {"a": 7.629, "b": 6.614, "c": 4.788}, "sites": [["Ca", "2a", 0, 0.145, 0], ["Ca", "4b", 0.2483, 0.3285, 0.5002], ["Zn", "2a", 0, 0.8238, 0.4704], ["O", "2a", 0, 0.1318, 0.5076], ["O", "2a", 0, 0.819, 0.0384], ["O", "4b", 0.2354, 0.6782, 0.5083]], "relaxed_in": "r²SCAN", "starting_structure": "a calculated one from the Alexandria database"}, "ground_state": {"method": "r²SCAN", "program": "dft", "energy_above_hull_meV_per_atom": 122, "magnetic_order": "none"}, "notes_on_the_results": {"notes": ["The bands are r²SCAN's, corrected by a fit to HSE06's own levels at 39 k-points. Near the edges the fit misses a point that is left out of it by about 1 meV, on average.", "The bands have a gap of 3.97 eV, against a gap of 2.93 eV in r²SCAN with spin–orbit coupling.", "Within 0.3 eV of their bottom, the conduction bands have minima at Γ (one valley).", "A null Seebeck coefficient at one doping is where the Fermi level would lie over 0.5 eV beyond the gap, which wasn't calculated.", "The remaining notes are on the crystal's structure and ground state.", "Another structure of this formula, one built by analogy with a form of Ca₃CdO₄, in space group Cmmm, lies 36 meV per atom below the crystal."]}, "run_times": {"this_property": ["r²SCAN+SOC single point with band energies, 4 runs (16 atoms, 54 k-points): from 19 s (bands at 9 k-points) to 61 s (bands at 39 k-points) on 16 vCPUs (Intel Xeon), summing to 2.9 min.", "Gaussian-process model of a hybrid's correction to the bands, 3 runs: 1 to 2 s each on 4 vCPUs (Intel Xeon), summing to 5 s.", "HSE06+SOC single point with band energies, 2 runs (16 atoms, 16 k-points, light settings): 4.9 min (bands at 18 k-points) and 5.1 min (bands at 12 k-points) on 16 vCPUs (Intel Xeon).", "BoltzTraP2, band interpolation and Boltzmann transport (16 atoms, 30 bands, 134 irreducible k-points): 8 s on 4 vCPUs (Intel Xeon).", "BoltzTraP2, band interpolation and search for valleys (16 atoms, 30 bands, 134 irreducible k-points): 3 s on 4 vCPUs (Intel Xeon).", "Together these used 3.5 vCPU-hours."]}}